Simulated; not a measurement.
{"material": "amorphous SiO₂/largely crystalline HfO₂ with an oxide layer of 75% P and 25% Pr", "family": "dipole layers between amorphous silica and largely crystalline hafnia", "design": {"dopant": "P", "codopant": "Pr", "share": 25}, "added_cations_1e14_per_cm2": {"P": 5.44, "Pr": 1.81}, "method": "Learned potentials made this structure. NEP89 quenched the two films, and PET-MAD relaxed them, and then, with every mass set to 25 u, melted the middle of the stack at 5000 K, held it at 3200 K for 4.5 ps, cooled it to 1400 K in 9 ps and then to 100 K, and relaxed it. r²SCAN in our DFT code at 500 eV (PAW, Γ point, dipole correction) then relaxed it for up to 12 steps, towards 0.12 eV/Å. Atoms tagged 0 stayed where the potentials put them, and those tagged 2 moved as one body. The undoped stacks' and crystalline oxides' values were calculated beforehand in our DFT code, with the same PAW files. A threshold shift is the vacuum step of a blank, which is the same stack with a layer of HfO₂, less this stack's. The learned potential is poor for open 4f shells, so it melted La in place of Pr, and only the DFT relaxation tells the two apart. There Pr is trivalent, with its 4f electrons held in the core, so their levels are left out of the gap. In trials with P alone, no chain of bonds joined the silica to the hafnia in 3 of 16 cells. The shift of such a cell is that of two separate faces with the oxide between them, and not of a bonded gate stack.", "check_against_measurements": "This method missed its check: for six elements, differences between mean shifts were 0.32 V off, where 0.25 was allowed and predicting no change gives 0.44. That supports a large change's direction, and not its size. The other quantities are unchecked. No measured shift was compared for P. No measured shift was compared for Pr.", "limits": "There is no silicon channel, gate metal or fixed charge, and the layer was put at the interface by hand. The potentials have no explicit long-range electrostatics. PET-MAD's energies favour large dipoles more than r²SCAN's do, so it probably exaggerates differences between layers. The slab's free faces can set its gap. The melt's height is fixed by an assumed volume for each oxide, which the added thickness mostly repeats.", "note": "This is one small glass. Its step scatters from glass to glass by 0.6 to 1.2 V, depending on the layer, so only the mean of many is a prediction. A state's shares are as our DFT code divides it among the atoms, and another division would give other shares.", "caution": "Some of these results are doubtful; see the notes after them.", "zero_of_the_shifts": "The blank only adds HfO₂ to HfO₂, which should shift nothing, yet its vacuum step lies 0.26 ± 0.05 V from that of the stack with no layer, for an unknown cause. So the zero of these shifts is unsure by about that much, and those from the blank were mostly more negative than the measured ones.", "threshold_shift_of_all_cells_V": {"mean": -0.481, "standard_error": 0.098, "cells": 127, "mean_from_the_stack_with_no_layer": -0.208}, "r2SCAN": {"vacuum_step_hafnia_less_silica_eV": -0.694, "slab_gap_eV": 4.19, "highest_filled_state_shares": {"Si": 0.0, "O": 0.95, "Hf": 0.01, "P": 0.04, "Pr": 0.0}, "lowest_empty_state_shares": {"Si": 0.0, "O": 0.39, "Hf": 0.61, "P": 0.0, "Pr": 0.0}, "threshold_shift_V": -1.327, "largest_force_left_eV_per_angstrom": 0.098, "dopants": {"P": {"effective_coordination_number": 3.86, "oxygen_bond_angstrom": 1.538, "share_of_its_oxygens_on_Si": 0.0, "share_of_its_oxygens_on_Hf": 0.59}, "Pr": {"effective_coordination_number": 4.94, "oxygen_bond_angstrom": 2.369, "share_of_its_oxygens_on_Si": 0.09, "share_of_its_oxygens_on_Hf": 0.45}}, "Si_O_Si_bridges": 48, "oxygens_on_one_Si": 0, "O_O_bonds": 0}, "structure_from_the_learned_potentials": {"cell_angstrom": [10.5, 10.5, 30.0], "elements": "Si O O Si O O Si O O O O O O O O O O O Si Si O Si O O O O Si Si O O Si O O Si Si O Si O Si Si O O O O Si Si O O O O O O O Si Si O O O Si Si Si O O Si O O O Si O O O Si O Hf Hf O Hf O O O Hf O O Hf O O O O O O Hf Hf Hf O O O O Hf O Hf Hf O O Hf Hf O O Hf O Hf Hf O Hf O Hf O Hf O O O O O Hf O O Hf O O O Hf O O O O O O O O O O O Hf O Hf O O O O P Pr O O P O P O O O P Pr O P O O O O O P O O", "tags": "11011001011100100110111101100100010001010000011110010010001101101000101011122212211221222112121122221112122112222112111122112212112121122122111211111111111111111111111111", "positions_angstrom": [[4.43, 9.877, 11.428], [3.399, 6.838, 9.628], [6.627, 9.704, 5.352], [9.771, 1.015, 10.975], [7.481, 6.515, 11.953], [6.718, 4.893, 7.546], [4.509, 2.993, 8.259], [5.904, 2.88, 9.068], [7.6, 8.615, 7.644], [0.57, 0.805, 11.956], [5.006, 5.921, 11.394], [7.171, 9.72, 9.968], [5.556, 5.339, 5.209], [1.045, 4.351, 5.869], [4.436, 9.883, 9.81], [8.348, 3.036, 8.209], [1.243, 9.675, 5.483], [7.252, 4.782, 10.13], [0.894, 6.419, 11.0], [0.204, 8.68, 6.259], [4.004, 3.738, 12.547], [7.402, 10.072, 11.532], [3.307, 0.454, 11.912], [0.901, 7.794, 10.097], [4.457, 6.346, 7.328], [8.308, 0.932, 11.706], [3.719, 6.882, 11.208], [7.862, 9.688, 6.429], [9.864, 2.401, 6.172], [0.789, 4.916, 10.291], [4.021, 10.445, 8.368], [7.293, 3.114, 5.761], [2.915, 6.08, 5.235], [0.819, 3.311, 9.837], [3.371, 5.82, 8.391], [4.822, 3.277, 6.679], [7.117, 3.914, 8.789], [9.837, 10.231, 9.937], [1.555, 5.878, 6.125], [6.482, 6.069, 10.764], [3.652, 4.265, 8.808], [3.831, 10.454, 5.248], [1.917, 5.953, 7.706], [3.85, 1.557, 8.458], [6.113, 4.17, 6.207], [1.973, 0.898, 11.109], [6.309, 7.226, 9.605], [10.124, 6.726, 11.996], [5.881, 10.243, 12.085], [1.891, 1.73, 6.101], [5.171, 9.845, 7.387], [2.02, 2.423, 10.521], [8.015, 0.734, 6.917], [0.844, 2.901, 6.606], [8.736, 7.459, 11.577], [9.223, 9.119, 5.751], [2.683, 10.059, 7.533], [0.941, 3.118, 8.219], [0.583, 9.259, 9.43], [7.446, 8.323, 9.203], [2.395, 0.167, 6.046], [2.287, 6.444, 11.895], [8.337, 8.906, 12.222], [8.362, 2.306, 6.738], [1.802, 10.263, 9.913], [4.749, 7.971, 5.329], [0.517, 7.113, 5.868], [4.431, 6.442, 5.714], [8.761, 7.655, 9.937], [0.293, 8.938, 7.866], [9.966, 2.506, 10.335], [5.069, 9.499, 5.788], [6.308, 0.296, 15.134], [6.284, 1.492, 20.63], [1.998, 3.494, 15.993], [3.716, 9.085, 22.972], [4.834, 7.336, 23.261], [6.199, 0.334, 24.733], [9.563, 8.936, 18.946], [3.715, 5.59, 22.972], [4.832, 0.335, 23.258], [1.569, 7.784, 17.169], [4.65, 7.414, 21.074], [7.497, 9.079, 24.362], [3.716, 2.088, 22.97], [2.992, 2.841, 17.613], [8.967, 5.582, 22.973], [6.243, 2.08, 22.775], [8.641, 0.329, 24.784], [7.982, 2.029, 17.722], [2.71, 6.39, 18.21], [2.249, 9.084, 24.365], [8.689, 9.004, 20.693], [3.392, 3.837, 24.785], [2.065, 4.466, 14.109], [2.538, 2.31, 20.054], [8.641, 3.828, 24.782], [4.831, 3.838, 23.258], [8.646, 7.331, 24.79], [7.494, 2.079, 24.359], [3.316, 0.889, 18.378], [5.218, 4.108, 20.952], [10.195, 7.278, 21.158], [2.246, 2.086, 24.361], [0.932, 9.055, 18.558], [0.95, 3.836, 24.734], [8.968, 9.079, 22.972], [5.204, 4.818, 16.148], [1.455, 0.166, 17.273], [10.085, 7.331, 23.264], [10.081, 3.831, 23.259], [0.997, 9.074, 22.781], [7.496, 5.58, 24.362], [7.356, 10.434, 20.362], [6.092, 6.217, 20.507], [3.398, 7.338, 24.791], [3.483, 9.161, 20.639], [2.08, 7.79, 19.751], [4.683, 5.069, 18.203], [1.894, 10.446, 19.827], [6.245, 9.077, 22.777], [6.204, 7.331, 24.735], [3.923, 3.673, 19.482], [7.805, 2.837, 20.072], [6.2, 3.834, 24.733], [2.246, 5.586, 24.364], [5.028, 1.922, 19.11], [0.993, 2.079, 22.777], [4.675, 0.289, 21.225], [0.72, 1.832, 20.664], [6.244, 5.581, 22.776], [10.045, 0.248, 21.19], [0.994, 5.58, 22.779], [3.98, 3.401, 15.123], [0.042, 3.837, 21.103], [3.392, 0.337, 24.783], [8.966, 2.078, 22.969], [6.703, 3.741, 15.792], [0.955, 7.33, 24.74], [0.95, 0.336, 24.734], [7.578, 7.306, 20.92], [0.756, 5.665, 20.687], [2.607, 5.412, 16.513], [10.082, 0.33, 23.259], [4.309, 5.641, 14.344], [0.5, 5.57, 18.582], [4.309, 0.438, 16.625], [1.555, 1.649, 15.275], [0.913, 0.33, 15.741], [7.92, 1.876, 15.473], [8.849, 4.328, 18.426], [4.162, 9.644, 18.94], [8.675, 2.783, 18.82], [6.19, 6.623, 16.284], [9.948, 5.101, 17.49], [6.21, 7.317, 18.706], [4.136, 7.559, 17.27], [6.063, 9.082, 16.888], [5.686, 7.617, 17.319], [2.616, 7.58, 15.036], [2.626, 5.222, 19.956], [5.214, 10.011, 15.821], [4.432, 9.067, 14.934], [9.338, 6.186, 16.736], [10.07, 2.192, 19.041], [1.405, 9.618, 14.972], [4.018, 8.35, 11.841], [3.595, 4.299, 13.829], [9.907, 0.512, 15.769], [0.096, 3.95, 16.672]]}, "structure_after_r2SCAN": {"cell_angstrom": [10.5, 10.5, 30.0], "elements": "Si O O Si O O Si O O O O O O O O O O O Si Si O Si O O O O Si Si O O Si O O Si Si O Si O Si Si O O O O Si Si O O O O O O O Si Si O O O Si Si Si O O Si O O O Si O O O Si O Hf Hf O Hf O O O Hf O O Hf O O O O O O Hf Hf Hf O O O O Hf O Hf Hf O O Hf Hf O O Hf O Hf Hf O Hf O Hf O Hf O O O O O Hf O O Hf O O O Hf O O O O O O O O O O O Hf O Hf O O O O P Pr O O P O P O O O P Pr O P O O O O O P O O", "tags": "11011001011100100110111101100100010001010000011110010010001101101000101011122212211221222112121122221112122112222112111122112212112121122122111211111111111111111111111111", "positions_angstrom": [[4.411, 9.835, 11.42], [3.364, 6.802, 9.65], [6.627, 9.704, 5.352], [9.756, 0.979, 10.976], [7.435, 6.494, 11.97], [6.718, 4.893, 7.546], [4.509, 2.993, 8.259], [5.906, 2.882, 9.06], [7.6, 8.615, 7.644], [0.546, 0.765, 11.959], [4.968, 5.833, 11.403], [7.159, 9.688, 9.943], [5.556, 5.339, 5.209], [1.045, 4.351, 5.869], [4.431, 9.883, 9.804], [8.348, 3.036, 8.209], [1.243, 9.675, 5.483], [7.252, 4.778, 10.13], [0.864, 6.372, 10.988], [0.204, 8.68, 6.259], [3.902, 3.262, 12.27], [7.385, 10.028, 11.5], [3.271, 0.375, 11.928], [0.867, 7.743, 10.092], [4.457, 6.346, 7.328], [8.292, 0.882, 11.712], [3.702, 6.828, 11.225], [7.862, 9.688, 6.429], [9.864, 2.401, 6.172], [0.776, 4.87, 10.291], [4.021, 10.445, 8.368], [7.293, 3.114, 5.761], [2.915, 6.08, 5.235], [0.798, 3.262, 9.837], [3.371, 5.82, 8.391], [4.822, 3.277, 6.679], [7.117, 3.914, 8.789], [9.819, 10.193, 9.941], [1.555, 5.878, 6.125], [6.446, 6.033, 10.779], [3.652, 4.265, 8.808], [3.831, 10.454, 5.248], [1.917, 5.953, 7.706], [3.85, 1.557, 8.458], [6.113, 4.17, 6.207], [1.952, 0.842, 11.117], [6.274, 7.195, 9.616], [10.093, 6.665, 11.99], [5.872, 10.211, 12.064], [1.891, 1.73, 6.101], [5.171, 9.845, 7.387], [1.983, 2.345, 10.483], [8.015, 0.734, 6.917], [0.844, 2.901, 6.606], [8.704, 7.413, 11.585], [9.223, 9.119, 5.751], [2.683, 10.059, 7.533], [0.941, 3.118, 8.219], [0.566, 9.22, 9.44], [7.422, 8.28, 9.196], [2.395, 0.167, 6.046], [2.254, 6.39, 11.923], [8.315, 8.874, 12.211], [8.362, 2.306, 6.738], [1.791, 10.197, 9.929], [4.749, 7.971, 5.329], [0.517, 7.113, 5.868], [4.431, 6.442, 5.714], [8.727, 7.606, 9.942], [0.293, 8.938, 7.866], [9.936, 2.468, 10.329], [5.069, 9.499, 5.788], [5.97, -0.566, 14.983], [5.872, 0.646, 20.372], [1.675, 2.671, 15.676], [3.33, 8.232, 22.72], [4.447, 6.483, 23.009], [5.812, -0.52, 24.481], [9.169, 8.091, 18.708], [3.328, 4.737, 22.72], [4.445, -0.518, 23.006], [1.184, 6.984, 16.944], [4.262, 6.558, 20.841], [7.111, 8.226, 24.11], [3.33, 1.234, 22.718], [2.607, 1.982, 17.289], [8.58, 4.729, 22.721], [5.856, 1.226, 22.523], [8.255, -0.524, 24.531], [7.598, 1.109, 17.467], [2.284, 5.534, 17.922], [1.862, 8.23, 24.113], [8.306, 8.172, 20.456], [3.006, 2.984, 24.533], [1.787, 3.683, 13.731], [2.132, 1.478, 19.73], [8.255, 2.975, 24.53], [4.445, 2.985, 23.006], [8.26, 6.478, 24.537], [7.107, 1.225, 24.107], [2.911, 0.04, 18.126], [4.829, 3.251, 20.67], [9.805, 6.417, 20.907], [1.859, 1.232, 24.108], [0.536, 8.226, 18.334], [0.563, 2.983, 24.482], [8.582, 8.226, 22.72], [4.975, 4.004, 15.866], [1.065, -0.677, 17.007], [9.699, 6.478, 23.012], [9.695, 2.977, 23.007], [0.61, 8.221, 22.529], [7.11, 4.727, 24.11], [6.958, 9.596, 20.141], [5.724, 5.367, 20.304], [3.011, 6.485, 24.539], [3.081, 8.291, 20.397], [1.662, 6.913, 19.512], [4.28, 4.146, 17.826], [1.496, 9.605, 19.601], [5.858, 8.224, 22.525], [5.818, 6.478, 24.483], [3.548, 2.825, 19.174], [7.407, 1.973, 19.797], [5.813, 2.981, 24.481], [1.859, 4.733, 24.112], [4.63, 1.059, 18.844], [0.606, 1.226, 22.525], [4.272, -0.567, 20.965], [0.34, 0.985, 20.41], [5.858, 4.728, 22.524], [9.657, -0.602, 20.94], [0.608, 4.726, 22.527], [3.687, 2.676, 14.81], [-0.334, 2.993, 20.852], [3.006, -0.516, 24.531], [8.579, 1.225, 22.717], [6.461, 2.929, 15.522], [0.568, 6.477, 24.488], [0.564, -0.518, 24.482], [7.186, 6.479, 20.699], [0.388, 4.825, 20.425], [2.058, 4.612, 16.218], [9.696, -0.523, 23.007], [3.959, 4.971, 14.189], [0.092, 4.678, 18.323], [3.911, -0.418, 16.383], [1.227, 0.812, 14.999], [0.569, -0.496, 15.468], [7.597, 0.991, 15.222], [8.461, 3.422, 18.119], [3.714, 8.763, 18.68], [8.283, 1.893, 18.551], [5.911, 5.818, 16.064], [9.584, 4.18, 17.2], [5.761, 6.412, 18.491], [3.756, 6.642, 16.968], [5.654, 8.238, 16.735], [5.3, 6.752, 17.093], [2.253, 6.774, 14.828], [2.256, 4.365, 19.661], [4.85, 9.154, 15.63], [4.109, 8.207, 14.718], [8.992, 5.253, 16.415], [9.676, 1.309, 18.797], [1.045, 8.797, 14.69], [4.041, 8.298, 11.784], [3.332, 3.645, 13.556], [9.564, -0.306, 15.469], [-0.248, 3.021, 16.41]]}, "notes_on_the_results": {"known_limit": "Where our DFT code holds a lanthanide's 4f shell in the core, it uses pslibrary's PAW files with an added f projector. That projector was set by agreement with VASP, so a repeat in VASP isn't wholly independent. "}, "run_times": ["melt and quench of 2 cells with the learned potential PET-MAD, 64 runs (170 atoms): 2,153 to 7,219 s each on 4 vCPUs (AMD EPYC, Intel Xeon).", "r²SCAN relaxation in our DFT code, 128 runs (170 atoms): 154 to 1,458 s each on 16 vCPUs (AMD EPYC, Intel Xeon).", "HSE06 single point in our DFT code, 4 runs (170 atoms): 589 to 889 s each on 16 vCPUs (AMD EPYC, Intel Xeon)."]}